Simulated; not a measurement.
{"formula": "NdMnO4", "space_group": "I4_1/amd", "property": "relaxed structure and formation energy", "method": {"name": "r²SCAN+U (U = 1.7 eV on Mn)", "program": "our DFT code", "known_error": "On oxides and halides with a U in our tests, it missed measured formation enthalpies by 0.03 eV per atom and volumes by 1% on average. Its competing phases and elements may have used any of our builds. Put on one zero, their energies agreed within 0.13 meV per atom in nine of ten, but about one magnetic run in fifty ended in another state."}, "notes": ["A learned potential took the relaxation's first steps, and DFT finished it. No distortion of lower symmetry was looked for, except any that an order of spins or orbitals brings, so the crystal may be unstable against one.", "The hull is built from a list of measured and predicted phases of these elements, in the same method. Most of those were relaxed by a learned potential and then loosely by DFT, which in a few left the potential's cell as it was.", "The energies of the metals with a U, and of O₂, F₂ and Cl₂, each have a shift that is fitted to measured formation enthalpies.", "The formation energy is relative to double hcp Nd, Mn's fitted energy and O₂'s fitted energy.", "Our list of phases has no other structure of this formula, so none was compared.", "Nd is calculated as trivalent, with its 4f electrons held in the core, so their moment and levels are left out. Its PAW file is pslibrary's, regenerated with an added f projector that was set by agreement with VASP.", "Holding 4f in the core leaves false steps in formation energy from one lanthanide to the next. In our tests against measurement, and relative to La₂O₃, the sesquioxides in plain r²SCAN are bound too weakly by 0.4 eV for each Pr, 0.25 for Nd and 0.1 for Sm, and too strongly by up to 0.1 for Tb to Er and 0.2 for Tm. Gd's and Lu's, with 4f in the valence, are 0.15 and 0.2 too weak on that scale. The steps are smaller in alloys. The energy above the hull mostly cancels these steps. A frozen 4f shell overstates the lanthanides' contraction. In our r²SCAN tests against measured cells, insulators' volumes were typically 2% too large with Pr or Nd and 1 to 2% too small with Dy to Tm, against 0.5% too large with Y, La or Lu.", "In our tests on oxides, the gap in r²SCAN with a U missed measured ones by 0.5 eV on average, and was about as often too wide as too narrow.", "r²SCAN+U can choose the wrong magnetic order, or give one to a crystal that really has none."], "caution": "Some of these results are doubtful; see the notes after them.", "values": {"formation_energy_eV_per_atom": -2.485, "energy_above_hull_meV_per_atom": 59, "band_gap_eV": 1.84, "gap_is_direct": false, "least_direct_gap_eV": 1.94, "density_g_per_cm3": 5.1, "volume_Å3_per_atom": 14.27, "magnetic_order_without_4f_moments": "antiferromagnetic", "kind_of_order_is_decided_in_this_method": true, "net_moment_without_4f_moments_μB_per_formula_unit": 0.0, "dimensions_of_bonding": 3, "is_polar": false, "nearest_neighbours_Å": {"Mn–O": 1.69, "Nd–O": 2.42}, "neighbours": {"Nd": "8 O (4 at 2.42 and 4 at 2.48 Å) [distorted NdO₈ triangular dodecahedron]", "Mn": "4 O at 1.69 Å [MnO₄ tetrahedron, angles 101 to 114°]", "O": "1 Mn at 1.69 Å and 2 Nd at 2.42 and 2.48 Å"}, "shortest_distances_of_other_pairs_Å": {"Nd–Mn": 3.19, "Nd–Nd": 4.0, "Mn–Mn": 4.0}, "lowest_mixture_of_other_formulas": [{"formula": "NdMn2O5", "space_group": "Pbam", "share_of_atoms": 0.667, "formation_energy_eV_per_atom": -2.624, "structure_is_from": "the Materials Project"}, {"formula": "Nd2O2(O2)", "space_group": "C2/m", "share_of_atoms": 0.25, "formation_energy_eV_per_atom": -3.175, "structure_is_from": "the Materials Project"}, {"formula": "O2", "share_of_atoms": 0.083}], "energy_above_that_mixture_meV_per_atom": 59}, "structure": {"origin_choice": 2, "cell": {"a": 7.326, "c": 6.381}, "sites": [["Nd", "4a", 0, 0.75, 0.125], ["Mn", "4b", 0, 0.25, 0.375], ["O", "16h", 0, 0.0727, 0.2057]], "relaxed_in": "r²SCAN+U (U = 1.7 eV on Mn)", "before_relaxation": {"source": "a calculated one, made by putting other elements into a structure from the Materials Project or the Crystallography Open Database and relaxing it with the learned potential PET-OMat", "space_group": "I4_1/amd", "origin_choice": 2, "cell": {"a": 7.395, "c": 6.411}, "sites": [["Nd", "4a", 0, 0.75, 0.125], ["Mn", "4b", 0, 0.25, 0.375], ["O", "16h", 0, 0.0727, 0.2037]]}}, "notes_on_the_results": {"notes": ["Through its 8 O, Nd shares edges with 4 Nd and 2 Mn, and corners with 4 Mn. Through its 4 O, Mn shares edges with 2 Nd, and corners with 4 Nd.", "The relaxed crystal is itself among the listed phases, one built by analogy with a form of NdVO₄.", "Occupations of the d shells' natural orbitals, out of 1 for each spin, with U = 1.7 eV on Mn: Mn, majority 0.99 × 2, 0.48, 0.47 × 2 and minority 0.39 × 2, 0.36, 0.27, 0.25.", "The electrons with a U may settle in several states, and this is the lowest that a search found in this cell.", "The band gap is indirect, from the zone-boundary point k = (0.5, 0.5, 0.5) to Γ. The least direct gap lies at a point near k = (0.04, 0, 0.72). Here k is in the reciprocal axes of the conventional cell."]}, "run_times": {"relaxation_and_ground_state": ["The learned potential PET-OMat, first guess at the structure, which DFT may not use (12 atoms): 8 s on 4 vCPUs (Intel Xeon).", "Our DFT code, r²SCAN+U single point, 6 runs (12 atoms, spin-polarised): from 5 s (3×3×3 k-mesh, light settings) to 46 s (6×6×6 k-mesh) on 4 vCPUs, summing to 1.9 min.", "Our DFT code, r²SCAN+U search for the lowest filling of the orbitals, 2 runs (12 atoms, 3×3×3 k-mesh, spin-polarised, light settings): 7 to 41 s each on 4 vCPUs (AMD EPYC).", "Our DFT code, r²SCAN+U relaxation (12 atoms, 4×4×4 k-mesh, spin-polarised, 6 steps): 34 s on 4 vCPUs (Intel Xeon Platinum 8375C).", "Our DFT code, r²SCAN+U single point, 4 runs (light settings): from 9 s (12 atoms, 4×4×4 k-mesh) to 54 s (24 atoms, 32 k-points, spin-polarised) on 4 vCPUs (Intel Xeon), summing to 1.7 min.", "Our DFT code, r²SCAN+U single point, 3 runs (24 atoms, 32 k-points, spin-polarised, light settings): 11 to 15 s each on 16 vCPUs (Intel Xeon), summing to 39 s.", "Our DFT code, r²SCAN+U single point with band energies, 3 runs (12 atoms, 6×6×6 k-mesh, spin-polarised): from 26 s (bands at 34 k-points) to 38 s (bands at 50 k-points) on 4 vCPUs (Intel Xeon 6975P-C), summing to 96 s.", "Together these used 37 vCPU-minutes."]}}